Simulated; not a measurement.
{"formula": "YMg5Ag2", "space_group": "Immm", "property": "optical response and colour of a metal", "method": {"name": "r²SCAN", "program": "dft", "known_error": "In our tests on 21 metals, its reflectance near 633 nm missed the measured one by 4 percentage points in the median, but by 19 to 28 in copper, TiN and AuAl₂, and in an earlier test by 38 in VN."}, "notes": ["The spectrum is that of independent particles, without local fields or spin–orbit coupling. The free electrons' damping isn't calculated, but taken as 0.1 eV. The transitions between bands are smeared by 0.1 eV, and their lifetimes, which would smooth peaks and dips, are left out.", "A reflectance is a flat surface's at normal incidence, and the colour is that of its mirror reflection in daylight. They and ε are means over polarisations. The film is free-standing and has that mean ε, and the sunlight is AM1.5G. The sphere is far smaller than the wavelength, and a value for a range is a mean over photon energy.", "r²SCAN puts the filled d bands of Ag too high, so any transitions from them begin too low, in a true metal by some tenths of an eV.", "The lowest plasmon is taken as the first energy at which ε₁ rises through zero with an ε₂ under 2, or under 5 if that zero is sharp. The strongest peak of energy loss can lie far higher. Over 8 eV ε₁ often grazes zero, so the plasmon can be many eV wide, and another zero could have counted. Its energy hasn't been tested against measurement."], "caution": "The crystal's structure or ground state is in some doubt; see the notes after the results.", "structure": {"cell": {"a": 3.626, "b": 8.765, "c": 11.082}, "sites": [["Y", "2a", 0, 0, 0], ["Mg", "2d", 0.5, 0, 0.5], ["Mg", "8l", 0, 0.2046, 0.356], ["Ag", "4j", 0.5, 0, 0.2349]], "relaxed_in": "r²SCAN", "starting_structure": "a guess, made by putting other elements into a known structure and scaling its cell"}, "values": {"unscreened_plasma_energy_of_free_electrons_eV": 5.38, "least_unscreened_plasma_energy_over_polarisations_eV": 5.14, "polarisation_of_plasmon_and_onset": "along a", "lowest_plasmon_eV": 10.19, "interband_onset_eV": null, "reflectance_percent": {"450 nm": 67, "550 nm": 69, "633 nm": 69, "650 nm": 69}, "permittivity_at_633_nm": {"ε1": -13, "ε2": 18}, "interband_ε2": {"0.5 eV": 69, "0.75 eV": 61, "1 eV": 31, "1.25 eV": 26, "1.5 eV": 21, "2 eV": 17, "3 eV": 8.1, "5 eV": 1.9}, "plasmonic_quality_−ε1/ε2_at_633_nm": 0.72, "colour_CIELAB": {"L*": 86, "a*": 0, "b*": 1, "C*": 1}, "sunlight_absorbed_by_an_opaque_piece_percent": 28, "daylight_through_a_10_nm_film_percent": 25, "width_of_hyperbolic_range_eV": 0.0, "absorption_of_a_small_sphere_in_water_um2_per_um3": {"400 to 700 nm": 17, "700 to 1350 nm": 4.3}, "mean_interband_ε2_from_800_to_2500_nm": 41}, "ground_state": {"method": "r²SCAN", "program": "dft", "energy_above_hull_meV_per_atom": 25, "magnetic_order": "none"}, "notes_on_the_results": {"notes": ["The free electrons' plasma energy is 5.38 eV (5.8 along a, 5.2 along b and 5.1 along c). The plasmon is given for light polarised along a, where the crystal conducts best. With the transitions between bands, the lowest plasmon lies at 10.19 eV, where that polarisation's ε₁ rises through zero and ε₂, with the free electrons' part, is 0.44.", "For light polarised along a, the ε₂ of the transitions between bands is already over 1 at 0.3 eV, the lowest energy that is looked at, so no onset is given. A clear window, in which it stays under 1 just above the plasmon, is looked for only where the plasmon lies under 5 eV.", "At 633 nm, depending on the polarisation, it reflects 74% along a, 67% along b and 66% along c, a contrast of 9 points by the unrounded values.", "Between 0.5 and 5 eV, a small sphere of it in water absorbs with its most prominent peak at 4.90 eV, where its cross-section for each volume is 266 μm² per μm³ and ε is −3.5 + 1.9i for the polarisation that absorbs most. The sphere's plasmon needs ε₁ near −3.5 and a small ε₂.", "The remaining notes are on the crystal's structure and ground state.", "The crystal's relaxation moved far from the starting structure."]}, "run_times": {"this_property": ["r²SCAN single point with independent-particle optics (8 atoms, 375 k-points, 108 bands, k·p interpolation between the k-points): 2.9 min on 4 vCPUs (Intel Xeon)."]}}